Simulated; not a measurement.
{"material": "amorphous SiO₂/largely crystalline HfO₂ with an oxide layer of Tl, at 3.6×10¹⁴ cations/cm²", "family": "thinner and thicker dipole layers between amorphous silica and largely crystalline hafnia", "design": {"dopant": "Tl", "codopant": null, "share": 50, "cations": 4}, "added_cations_1e14_per_cm2": {"Tl": 3.63}, "method": "Learned potentials made this structure. NEP89 quenched the two films, and PET-MAD relaxed them, and then, with every mass set to 25 u, melted the middle of the stack at 5000 K, held it at 3200 K for 4.5 ps, cooled it to 1400 K in 9 ps and then to 100 K, and relaxed it. r²SCAN at 500 eV (PAW, Γ point, dipole correction) then relaxed it for up to 12 steps, towards 0.12 eV/Å. Atoms tagged 0 stayed where the potentials put them, and those tagged 2 moved as one body. The undoped stacks' and crystalline oxides' values were calculated beforehand in the DFT code, with the same PAW files. A threshold shift is the vacuum step of a blank, which is the same stack with a layer of HfO₂, less this stack's. The blank's layer has as many cations as this one. What HSE06 adds to the blank is taken from a blank with eight. No cell was tested for whether bonds still join the silica to the hafnia.", "check_against_measurements": "At this dose the method failed its check. With La, Al and Y, mean shifts from the blank were 0.165 V off, where predicting no shift gives 0.166, though the three came out in the measured order. From the stack with no layer, which wasn't the check's zero, they were 0.05 V off. The measured values were interpolated or scaled from other doses, and the other elements and quantities are unchecked at this one. No measured shift was compared for Tl.", "limits": "There is no silicon channel, gate metal or fixed charge, and the layer was put at the interface by hand. The potentials have no explicit long-range electrostatics. PET-MAD's energies favour large dipoles more than r²SCAN's do, so it probably exaggerates differences between layers. The slab's free faces can set its gap. The melt's height is fixed by an assumed volume for each oxide, which the added thickness mostly repeats.", "note": "This is one small glass. Its step scatters from glass to glass by 0.6 to 1.2 V, depending on the layer, so only the mean of many is a prediction. A state's shares are as the DFT code divides it among the atoms, and another division would give other shares.", "zero_of_the_shifts": "The blank only adds HfO₂ to HfO₂, which should shift nothing, yet its vacuum step lies 0.21 ± 0.05 V from that of the stack with no layer, for an unknown cause. So the zero of these shifts is unsure by about that much, and those from the blank were mostly more negative than the measured ones.", "threshold_shift_of_all_cells_V": {"mean": -0.675, "standard_error": 0.078, "cells": 127, "mean_from_the_stack_with_no_layer": -0.463}, "r2SCAN": {"vacuum_step_hafnia_less_silica_eV": -0.902, "slab_gap_eV": 3.448, "highest_filled_state_shares": {"O": 0.65, "Si": 0.0, "Hf": 0.05, "Tl": 0.3}, "lowest_empty_state_shares": {"O": 0.41, "Si": 0.02, "Hf": 0.15, "Tl": 0.43}, "threshold_shift_V": -0.474, "largest_force_left_eV_per_angstrom": 0.074, "dopants": {"Tl": {"effective_coordination_number": 4.62, "oxygen_bond_angstrom": 2.738, "share_of_its_oxygens_on_Si": 0.47, "share_of_its_oxygens_on_Hf": 0.63}}, "Si_O_Si_bridges": 46, "oxygens_on_one_Si": 4, "O_O_bonds": 0}, "structure_from_the_learned_potentials": {"cell_angstrom": [10.5, 10.5, 28.0], "elements": "O O O O Si O O Si O O O Si O O Si O O Si O O O O O O O O O O Si O Si O Si O O Si O Si O O O O Si O Si O O Si O O Si Si Si O O Si O O O O O Si Si O Si Si O Si Si Si O O O O O O O O O O Hf Hf Hf Hf Hf O Hf O O Hf Hf O O O O O O O O Hf O O O Hf Hf O Hf O O Hf Hf O Hf O O Hf O O O O O O Hf O O Hf Hf Hf O O Hf Hf Hf O Hf O O O O O O O O O Tl O Tl O Tl Tl", "tags": "010000101011000010001100101101100111011101101010101010001111111000110110212121212221211122121222221122121221111222212111122112112111222211111221111111", "positions_angstrom": [[1.927, 1.31, 7.789], [7.438, 7.357, 11.872], [3.949, 4.829, 6.018], [0.362, 1.265, 5.668], [1.901, 1.433, 6.156], [4.692, 8.739, 5.534], [5.742, 5.865, 13.683], [2.369, 4.428, 6.148], [0.228, 1.244, 12.563], [0.579, 6.617, 7.592], [0.534, 3.82, 12.116], [4.372, 5.475, 12.881], [9.398, 4.539, 7.369], [5.057, 4.369, 8.219], [8.849, 8.543, 6.214], [2.846, 0.21, 5.642], [0.969, 9.325, 12.247], [0.757, 1.27, 8.906], [10.086, 7.746, 5.493], [2.122, 8.178, 6.013], [8.945, 9.598, 12.483], [0.62, 6.435, 12.035], [7.41, 8.107, 5.581], [7.438, 3.297, 8.594], [5.096, 2.86, 10.257], [5.612, 6.641, 6.828], [4.836, 7.875, 9.628], [2.322, 8.068, 10.334], [5.364, 5.053, 6.788], [8.839, 5.107, 11.659], [4.165, 2.607, 11.576], [6.166, 9.104, 7.652], [8.04, 3.655, 7.117], [2.585, 2.277, 11.472], [0.173, 5.075, 9.718], [8.867, 8.063, 9.34], [9.86, 1.13, 8.101], [10.348, 10.21, 13.072], [4.737, 1.199, 12.193], [0.493, 2.36, 10.038], [2.357, 2.89, 5.595], [7.896, 9.157, 10.058], [7.706, 5.986, 10.935], [6.804, 4.389, 6.307], [0.957, 2.365, 11.599], [1.598, 4.3, 7.604], [4.11, 9.023, 11.904], [5.981, 8.136, 6.344], [6.49, 9.882, 12.147], [1.528, 5.65, 5.393], [5.069, 10.274, 11.495], [9.491, 1.085, 6.514], [6.068, 3.864, 9.397], [8.904, 10.156, 6.062], [3.611, 9.394, 7.84], [0.962, 7.053, 6.075], [4.331, 3.872, 12.583], [10.276, 8.221, 10.06], [8.256, 6.583, 9.548], [1.11, 10.417, 9.8], [6.478, 5.011, 10.507], [7.72, 8.983, 11.657], [3.797, 7.767, 10.881], [8.875, 8.168, 7.788], [4.966, 9.235, 8.731], [0.256, 5.11, 8.107], [4.048, 6.319, 11.53], [10.484, 5.175, 11.359], [3.306, 9.262, 6.24], [1.05, 9.014, 10.629], [5.106, 10.412, 9.86], [8.444, 2.309, 6.294], [2.61, 6.571, 22.545], [2.707, 2.588, 18.232], [2.606, 1.322, 22.547], [9.618, 0.236, 18.689], [6.108, 9.011, 22.603], [7.809, 5.439, 16.981], [4.355, 1.361, 20.593], [7.848, 0.278, 16.71], [9.608, 5.2, 21.073], [4.358, 2.615, 22.177], [0.859, 7.863, 22.175], [9.573, 4.157, 17.389], [7.857, 7.864, 22.175], [1.107, 0.237, 16.923], [0.986, 6.604, 18.434], [7.875, 2.947, 16.919], [7.857, 1.364, 20.592], [0.858, 2.613, 22.176], [0.913, 1.701, 18.384], [2.608, 9.012, 22.607], [6.055, 8.33, 15.455], [0.86, 4.085, 20.787], [0.854, 1.363, 20.591], [2.608, 3.763, 22.605], [9.607, 6.568, 22.545], [7.855, 6.614, 20.59], [2.63, 5.423, 18.901], [2.528, 9.352, 17.483], [6.106, 6.57, 22.545], [9.608, 3.759, 22.598], [2.649, 7.96, 18.919], [2.61, 10.45, 21.078], [9.779, 9.781, 16.75], [6.108, 1.322, 22.547], [6.108, 5.2, 21.074], [4.869, 5.518, 16.724], [6.128, 2.705, 18.893], [7.696, 6.763, 18.475], [4.398, 1.518, 18.358], [7.858, 9.337, 20.787], [6.108, 10.45, 21.077], [9.608, 9.008, 22.598], [6.108, 3.762, 22.602], [7.913, 1.55, 18.479], [4.356, 6.612, 20.588], [8.314, 8.344, 17.395], [5.912, 7.886, 18.376], [9.572, 5.749, 18.936], [6.048, 5.425, 18.968], [4.358, 4.085, 20.788], [4.358, 7.862, 22.175], [10.176, 9.995, 14.676], [5.012, 2.558, 16.622], [7.858, 2.615, 22.176], [6.328, 9.428, 17.146], [4.738, 6.844, 15.274], [4.358, 9.335, 20.788], [0.589, 5.424, 16.899], [6.182, 4.005, 17.381], [4.199, 6.654, 18.46], [9.61, 10.45, 21.075], [0.862, 9.336, 20.789], [2.608, 5.2, 21.075], [7.857, 4.086, 20.786], [6.275, 0.164, 18.883], [4.393, 10.306, 17.078], [3.32, 6.031, 14.013], [9.584, 2.864, 18.94], [0.284, 2.73, 16.74], [9.608, 1.318, 22.548], [0.857, 6.611, 20.591], [0.59, 8.297, 17.347], [6.546, 1.634, 14.698], [3.473, 7.694, 16.59], [1.024, 7.047, 14.205], [2.637, 0.19, 18.996], [2.41, 3.639, 15.792], [8.14, 6.792, 14.468]]}, "structure_after_r2SCAN": {"cell_angstrom": [10.5, 10.5, 28.0], "elements": "O O O O Si O O Si O O O Si O O Si O O Si O O O O O O O O O O Si O Si O Si O O Si O Si O O O O Si O Si O O Si O O Si Si Si O O Si O O O O O Si Si O Si Si O Si Si Si O O O O O O O O O O Hf Hf Hf Hf Hf O Hf O O Hf Hf O O O O O O O O Hf O O O Hf Hf O Hf O O Hf Hf O Hf O O Hf O O O O O O Hf O O Hf Hf Hf O O Hf Hf Hf O Hf O O O O O O O O O Tl O Tl O Tl Tl", "tags": "010000101011000010001100101101100111011101101010101010001111111000110110212121212221211122121222221122121221111222212111122112112111222211111221111111", "positions_angstrom": [[1.927, 1.31, 7.789], [7.634, 7.437, 11.886], [3.949, 4.829, 6.018], [0.362, 1.265, 5.668], [1.901, 1.433, 6.156], [4.692, 8.739, 5.534], [6.185, 5.747, 13.106], [2.369, 4.428, 6.148], [0.398, 1.258, 12.493], [0.579, 6.617, 7.592], [0.61, 3.845, 12.084], [4.664, 5.396, 12.661], [9.398, 4.539, 7.369], [5.057, 4.369, 8.219], [8.849, 8.543, 6.214], [2.846, 0.21, 5.642], [1.127, 9.305, 12.075], [0.757, 1.27, 8.906], [10.086, 7.746, 5.493], [2.122, 8.178, 6.013], [9.092, 9.702, 12.487], [0.545, 6.442, 12.144], [7.41, 8.107, 5.581], [7.438, 3.297, 8.594], [5.202, 2.774, 10.206], [5.612, 6.641, 6.828], [4.91, 7.838, 9.572], [2.408, 8.029, 10.218], [5.364, 5.053, 6.788], [8.853, 5.079, 11.648], [4.252, 2.531, 11.504], [6.166, 9.104, 7.652], [8.04, 3.655, 7.117], [2.665, 2.31, 11.334], [0.196, 5.106, 9.724], [8.895, 8.05, 9.341], [9.86, 1.13, 8.101], [10.59, 10.208, 12.938], [4.722, 1.117, 12.173], [0.506, 2.375, 10.014], [2.357, 2.89, 5.595], [8.03, 9.224, 10.066], [7.7, 6.003, 10.993], [6.804, 4.389, 6.307], [1.059, 2.411, 11.54], [1.598, 4.3, 7.604], [4.23, 8.895, 11.882], [5.981, 8.136, 6.344], [6.589, 9.909, 12.13], [1.528, 5.65, 5.393], [5.135, 10.208, 11.503], [9.491, 1.085, 6.514], [6.09, 3.868, 9.382], [8.904, 10.156, 6.062], [3.611, 9.394, 7.84], [0.962, 7.053, 6.075], [4.454, 3.8, 12.48], [10.353, 8.138, 9.986], [8.237, 6.598, 9.583], [1.126, 10.388, 9.711], [6.486, 5.024, 10.482], [7.865, 9.053, 11.667], [3.864, 7.695, 10.802], [8.875, 8.168, 7.788], [4.966, 9.235, 8.731], [0.256, 5.11, 8.107], [4.027, 6.215, 11.399], [10.497, 5.191, 11.362], [3.306, 9.262, 6.24], [1.126, 8.968, 10.483], [5.12, 10.379, 9.873], [8.444, 2.309, 6.294], [3.567, 6.47, 22.171], [3.647, 2.488, 17.908], [3.563, 1.22, 22.174], [10.542, 0.133, 18.39], [7.065, 8.91, 22.23], [8.759, 5.333, 16.612], [5.312, 1.26, 20.22], [8.726, 0.188, 16.427], [10.566, 5.098, 20.7], [5.315, 2.513, 21.804], [1.816, 7.762, 21.802], [10.52, 4.044, 17.002], [8.814, 7.763, 21.802], [2.016, 0.111, 16.571], [1.941, 6.478, 18.062], [8.816, 2.842, 16.533], [8.814, 1.262, 20.219], [1.815, 2.512, 21.803], [1.864, 1.598, 18.019], [3.566, 8.91, 22.234], [6.936, 8.258, 15.084], [1.817, 3.984, 20.414], [1.811, 1.261, 20.218], [3.565, 3.661, 22.232], [10.564, 6.467, 22.172], [8.812, 6.512, 20.217], [3.595, 5.314, 18.507], [3.456, 9.249, 17.128], [7.063, 6.469, 22.172], [10.565, 3.658, 22.225], [3.609, 7.856, 18.556], [3.567, 10.348, 20.705], [10.653, 9.658, 16.534], [7.065, 1.22, 22.174], [7.065, 5.099, 20.701], [5.876, 5.452, 16.316], [7.079, 2.617, 18.529], [8.638, 6.634, 18.117], [5.338, 1.414, 18.0], [8.815, 9.235, 20.414], [7.065, 10.349, 20.704], [10.566, 8.907, 22.225], [7.066, 3.66, 22.229], [8.828, 1.466, 18.131], [5.313, 6.51, 20.215], [9.223, 8.225, 17.06], [6.859, 7.775, 18.03], [10.531, 5.622, 18.562], [6.999, 5.314, 18.591], [5.315, 3.983, 20.414], [5.315, 7.761, 21.802], [10.692, 9.909, 14.505], [5.939, 2.472, 16.273], [8.815, 2.513, 21.802], [7.225, 9.316, 16.798], [5.636, 6.767, 14.888], [5.315, 9.233, 20.415], [1.506, 5.359, 16.482], [7.131, 3.908, 17.008], [5.151, 6.557, 18.084], [10.567, 10.348, 20.702], [1.819, 9.235, 20.415], [3.565, 5.098, 20.702], [8.814, 3.985, 20.413], [7.181, 0.068, 18.534], [5.324, 10.215, 16.71], [3.908, 6.0, 13.97], [10.526, 2.766, 18.562], [1.238, 2.62, 16.377], [10.565, 1.216, 22.175], [1.814, 6.509, 20.217], [1.517, 8.185, 17.048], [7.494, 1.551, 14.412], [4.418, 7.604, 16.238], [1.808, 7.24, 14.077], [3.583, 0.087, 18.623], [3.385, 3.52, 15.472], [9.132, 6.685, 14.122]]}, "run_times": ["melt and quench of 2 cells with the learned potential PET-MAD, 64 runs (150 atoms): 1,851 to 4,333 s each on 4 vCPUs (AMD EPYC, Intel Xeon).", "r²SCAN relaxation, 127 runs (150 atoms): 107 to 1,980 s each on 16 vCPUs (AMD EPYC, Intel Xeon).", "HSE06 single point, 4 runs (150 atoms): 478 to 861 s each on 16 vCPUs (AMD EPYC, Intel Xeon)."]}